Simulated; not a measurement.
{"formula": "MgZnGeO4", "space_group": "Imma", "property": "relaxed structure and formation energy", "method": {"name": "r²SCAN", "program": "dft", "known_error": "On oxides and halides in our tests, it missed measured formation enthalpies by 0.07 eV per atom and volumes by 1% on average. Its competing phases and elements may have used any of our builds. Put on one zero, their energies agreed within 0.13 meV per atom in nine of ten, but about one magnetic run in fifty ended in another state."}, "notes": ["A learned potential took the relaxation's first steps, and DFT finished it. No distortion of lower symmetry was looked for, except any that an order of spins or orbitals brings, so the crystal may be unstable against one.", "The hull is built from a list of measured and predicted phases of these elements, in the same method. Most of those were relaxed by a learned potential and then loosely by DFT, which in a few left the potential's cell as it was.", "A label such as O1 counts that element's sites, in the structure's order.", "The formation energy is relative to hcp Mg, hcp Zn, diamond Ge and O₂ molecules.", "The gap in r²SCAN is typically 20 to 30% too narrow, by our tests."], "values": {"formation_energy_eV_per_atom": -2.142, "energy_above_hull_meV_per_atom": 33, "cohesive_energy_eV_per_atom": 4.77, "band_gap_eV": 2.78, "gap_is_direct": true, "least_direct_gap_eV": 2.78, "density_g_per_cm3": 5.28, "volume_Å3_per_atom": 10.17, "magnetic_order": "none", "dimensions_of_bonding": 3, "is_polar": false, "nearest_neighbours_Å": {"Ge–O": 1.78, "Mg–O": 2.07, "Zn–O": 2.09}, "neighbours": {"Mg": "6 O at 2.07 Å [MgO₆ octahedron]", "Zn": "6 O at 2.09 Å [ZnO₆ octahedron]", "Ge": "4 O at 1.78 Å [GeO₄ tetrahedron]", "O1": "1 Ge at 1.78 Å, 1 Mg at 2.07 Å and 2 Zn at 2.09 Å", "O2": "1 Ge at 1.78 Å, 2 Mg at 2.07 Å and 1 Zn at 2.09 Å"}, "shortest_distances_of_other_pairs_Å": {"Zn–Zn": 2.92, "Mg–Zn": 2.93, "Mg–Mg": 2.95, "Mg–Ge": 3.43, "Zn–Ge": 3.43, "Ge–Ge": 3.58}, "lowest_mixture_of_other_formulas": [{"formula": "Mg2GeO4", "space_group": "Fd-3m", "share_of_atoms": 0.5, "formation_energy_eV_per_atom": -2.568, "structure_is_from": "the Materials Project"}, {"formula": "Zn2GeO4", "space_group": "P4_122", "share_of_atoms": 0.5, "formation_energy_eV_per_atom": -1.753, "structure_is_from": "Alexandria"}], "energy_above_that_mixture_meV_per_atom": 19}, "structure": {"cell": {"a": 5.835, "b": 5.892, "c": 8.286}, "sites": [["Mg", "4a", 0, 0, 0], ["Zn", "4c", 0.25, 0.25, 0.25], ["Ge", "4e", 0, 0.25, 0.6244], ["O", "8h", 0, 0.0044, 0.7501], ["O", "8i", 0.2493, 0.25, 0.998]], "relaxed_in": "r²SCAN", "before_relaxation": {"source": "a calculated one from the Alexandria database", "space_group": "Imma", "cell": {"a": 5.907, "b": 5.974, "c": 8.408}, "sites": [["Mg", "4a", 0, 0, 0], ["Zn", "4c", 0.25, 0.25, 0.25], ["Ge", "4e", 0, 0.25, 0.6243], ["O", "8h", 0, 0.0049, 0.7505], ["O", "8i", 0.2489, 0.25, 0.9975]]}}, "notes_on_the_results": {"notes": ["Through its 6 O, Mg shares edges with 2 Mg and 4 Zn, and corners with 6 Ge. Through its 6 O, Zn shares edges with 4 Mg and 2 Zn, and corners with 6 Ge. Through its 4 O, Ge shares corners with 6 Mg and 6 Zn.", "The crystal lies 33 meV per atom above another structure of this formula, one from OQMD in space group P4_122. That structure has a formation energy of −2.175 eV per atom and 10.2 Å³ per atom, and is listed with 28 atoms in its primitive cell. On its own mesh of k-points, that structure's gap is 3.5 eV in r²SCAN.", "The Zn₂GeO₄ in the mixture lies 8 meV per atom below a measured form, which is in space group R-3 (COD 9014631).", "No moments survive from a start with parallel spins.", "The band gap is direct, at Γ."]}, "run_times": {"relaxation_and_ground_state": ["The learned potential PET-MAD, first guess at the structure, which DFT may not use (14 atoms): 14 s on 4 vCPUs (Intel Xeon).", "r²SCAN single point, 2 runs (14 atoms): 10 s (4×4×4 k-mesh, spin-polarised) and 12 s (300 k-points) on 4 vCPUs (AMD EPYC).", "r²SCAN relaxation (14 atoms, 4×4×4 k-mesh, 5 steps): 12 s on 4 vCPUs (Intel Xeon).", "r²SCAN single point with band energies, 2 runs (14 atoms, 4×4×4 k-mesh): 6 s (bands at 4 k-points) and 12 s (bands at 92 k-points) on 4 vCPUs (AMD EPYC).", "Together these used 4.4 vCPU-minutes."]}}